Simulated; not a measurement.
{"formula": "Pd4SnSe8", "space_group": "F-43m", "property": "electric field gradients and quadrupole couplings", "method": {"name": "r²SCAN", "program": "dft", "known_error": "In our tests on 74 crystals, 83 quadrupole couplings of various elements lay typically 10% from the measured ones, and within 25% four times in five, though small ones can be far off."}, "notes": ["The gradients are for atoms at rest. Vzz is the tensor's principal value of largest size. A site's number counts its element's sites in the structure's order.", "Spin–orbit coupling is left out, which can move the gradients at and beside Sn. In our tests it moved some heavy elements' by next to nothing, and Bi's in Bi₂Se₃ by over half."], "structure": {"cell": {"a": 10.765}, "sites": [["Pd", "16e", 0.3813, 0.3813, 0.3813], ["Sn", "4a", 0, 0, 0], ["Se", "16e", 0.1419, 0.1419, 0.1419], ["Se", "16e", 0.6148, 0.6148, 0.6148]], "relaxed_in": "r²SCAN", "starting_structure": "a calculated one from the Alexandria database"}, "values": {"sites": {"Pd": {"Vzz_1e21_V_per_m2": null}, "Sn": {"Vzz_1e21_V_per_m2": 0.0}, "Se1": {"Vzz_1e21_V_per_m2": 14.9, "asymmetry": 0.0, "Vzz_axis": "along ⟨111⟩ (towards a neighbouring Sn)"}, "Se2": {"Vzz_1e21_V_per_m2": 4.32, "asymmetry": 0.0, "Vzz_axis": "along ⟨111⟩"}}}, "ground_state": {"method": "r²SCAN", "program": "dft", "energy_above_hull_meV_per_atom": 102, "magnetic_order": "none"}, "notes_on_the_results": {"notes": ["In 10²¹ V/m², Vzz comes out as −0.65 (asymmetry 0.00) at Pd. That isn't given as a value, since it's what is left of large parts that cancel, on which our codes have disagreed.", "By Löwdin's projections, Se1's p orbital along the axis of Vzz holds 1.32 electrons, and the two across it 1.53 each on average; Se2's p orbital along the axis of Vzz holds 1.42 electrons, and the two across it 1.46 each on average. These counts move charge from anions to cations, so they compare only between sites with like neighbours, and to about 0.03 electron. In our tests such counts followed large changes of a gradient, but not always those of about 10%."]}, "run_times": {"this_property": ["r²SCAN single point with electric field gradients, 2 runs (13 atoms): 38 s (7×7×7 k-mesh) and 60 s (9×9×9 k-mesh) on 4 vCPUs (Intel Xeon).", "r²SCAN single point (13 atoms, 7×7×7 k-mesh): 51 s on 4 vCPUs (Intel Xeon).", "Together these used 9.9 vCPU-minutes."]}}